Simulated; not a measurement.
{"series": "Fluorite oxides with 2 Ba on cation sites and 4 Ta on cation sites, in a cell of 32 formula units, stress-free", "what_changes": "the host", "about": "These values are gathered from the members' own records, and the series may have further members that aren't given here. A pair of members is compared in the methods that have both. The methods disagree on it if two put it in opposite orders, each by more than any stated margin, and it's otherwise too close to tell if one is within that margin. Signs are counted likewise. A percentage is null where the mean size is within the margin. Agreement between methods doesn't show that they're right.", "quantities": [{"quantity": "the monoclinic (P2₁/c) phase's energy over the polar phase's, in meV per formula unit", "methods_and_checks": ["DFT, from structures that the learned potential PET-MAD proposed. Each semilocal functional has its own relaxations, and any other method is a single point on those of r²SCAN+rVV10. The nearest checks against measurements follow, for r²SCAN+rVV10. The tetragonal phase's energy over the monoclinic's at 0 K, against the heats of that change in hot HfO2 and ZrO2: 28% too high on 2 values (mark 30%); the change is 98% off. This missed our marks. Whether the dopants with which one lab found a high remanent polarisation (Y, La, Sr, Ba, Nd, Sm and Er) favour polar over monoclinic HfO2, at 6.25%, more than those with a low one (Al, Ga, In, Mg, Co and Ni): 42 of 42 pairs go the right way. This met our marks. The order within either group wasn't tested. Which way HfO2's phases move with more Y, Sr, Ba, Mg or Ce, against experiment: 5 of 6 go the right way. This met our marks. The wrong one is Mg's."], "members": [{"member": "Hf0.5Zr0.5O2", "note": "Its own record lists a doubt. The cell that is listed as the monoclinic phase is strongly distorted, and lies 28% of the way to the tetragonal phase.", "r²SCAN": -65.7, "PBEsol": -59.9, "LDA": -46.2, "HSE06": -83.6}, {"member": "HfO2", "r²SCAN+rVV10": -45.2, "r²SCAN": -70.1, "PBEsol": -65.0, "LDA": -51.7, "HSE06": -86.9}, {"member": "ZrO2", "r²SCAN+rVV10": -38.6, "r²SCAN": -55.2, "PBEsol": -55.0, "LDA": -42.0, "HSE06": -69.6}]}, {"quantity": "the tetragonal (P4₂/nmc) phase's energy over the polar phase's, in meV per formula unit", "methods_and_checks": ["DFT, from structures that the learned potential PET-MAD proposed. Each semilocal functional has its own relaxations, and any other method is a single point on those of r²SCAN+rVV10. The nearest checks against measurements follow, for r²SCAN+rVV10. The tetragonal phase's energy over the monoclinic's at 0 K, against the heats of that change in hot HfO2 and ZrO2: 28% too high on 2 values (mark 30%); the change is 98% off. This missed our marks. Whether the dopants with which one lab found a high remanent polarisation (Y, La, Sr, Ba, Nd, Sm and Er) favour polar over monoclinic HfO2, at 6.25%, more than those with a low one (Al, Ga, In, Mg, Co and Ni): 42 of 42 pairs go the right way. This met our marks. The order within either group wasn't tested. Which way HfO2's phases move with more Y, Sr, Ba, Mg or Ce, against experiment: 5 of 6 go the right way. This met our marks. The wrong one is Mg's."], "members": [{"member": "Hf0.5Zr0.5O2", "note": "No value, as the tetragonal phase distorted past our own limits for counting it as that phase."}, {"member": "HfO2", "note": "Its own record lists a doubt. The cell that is listed as tetragonal is so only on average. It has distorted with the cell's own period, and only 27% of the Hf and Zr that could have eight bonds keep them. An undistorted tetragonal phase would lie higher.", "r²SCAN+rVV10": 21.0, "r²SCAN": 15.9, "PBEsol": 18.0, "LDA": 20.7, "HSE06": 11.3}, {"member": "ZrO2", "note": "Its own record lists a doubt. The cell that is listed as tetragonal is so only on average. It has distorted with the cell's own period, and only 27% of the Hf and Zr that could have eight bonds keep them. An undistorted tetragonal phase would lie higher.", "r²SCAN+rVV10": -15.9, "r²SCAN": -17.4, "PBEsol": -15.3, "LDA": -17.7, "HSE06": -19.5}], "agreement": {"margin": 2.0, "all methods": {"on_each_member's_sign": {"agree": 2, "disagree": 0}, "on_each_pair's_order": {"agree": 1, "disagree": 0}}, "r²SCAN against r²SCAN+rVV10": {"on_each_member's_sign": {"agree": 2, "disagree": 0}, "on_each_pair's_order": {"agree": 1, "disagree": 0}, "mean_difference": -3.3, "mean_absolute_difference_as_percent_of_the_mean_size": 17.9, "mean_absolute_difference_in_changes_between_members_as_percent_of_their_mean_size": 9.8}, "PBEsol against r²SCAN+rVV10": {"on_each_member's_sign": {"agree": 2, "disagree": 0}, "on_each_pair's_order": {"agree": 1, "disagree": 0}, "mean_difference": -1.2, "mean_absolute_difference_as_percent_of_the_mean_size": 9.8, "mean_absolute_difference_in_changes_between_members_as_percent_of_their_mean_size": 9.8}, "LDA against r²SCAN+rVV10": {"on_each_member's_sign": {"agree": 2, "disagree": 0}, "on_each_pair's_order": {"agree": 1, "disagree": 0}, "mean_difference": -1.05, "mean_absolute_difference_as_percent_of_the_mean_size": 5.7, "mean_absolute_difference_in_changes_between_members_as_percent_of_their_mean_size": 4.1}, "HSE06 against r²SCAN+rVV10": {"on_each_member's_sign": {"agree": 2, "disagree": 0}, "on_each_pair's_order": {"agree": 1, "disagree": 0}, "mean_difference": -6.65, "mean_absolute_difference_as_percent_of_the_mean_size": 36.0, "mean_absolute_difference_in_changes_between_members_as_percent_of_their_mean_size": 16.5}}}, {"quantity": "the polar phase's gap, in eV", "methods_and_checks": ["DFT, from structures that the learned potential PET-MAD proposed. Each semilocal functional has its own relaxations, and any other method is a single point on those of r²SCAN+rVV10. The gap counts a defect's level. The nearest checks against measurements follow. The HSE06 gap, against a film of Hf0.5Zr0.5O2: 6% too high on 1 value (mark 10%). This met our marks."], "members": [{"member": "Hf0.5Zr0.5O2", "r²SCAN+rVV10": 3.53, "r²SCAN": 3.58, "PBEsol": 3.1, "LDA": 2.99, "HSE06": 4.6}, {"member": "HfO2", "r²SCAN+rVV10": 3.42, "r²SCAN": 3.49, "PBEsol": 3.0, "LDA": 2.91, "HSE06": 4.51}, {"member": "ZrO2", "r²SCAN+rVV10": 3.53, "r²SCAN": 3.59, "PBEsol": 3.09, "LDA": 2.99, "HSE06": 4.6}], "agreement": {"margin": 0.03, "all methods": {"on_each_member's_sign": {"agree": 3, "disagree": 0}, "on_each_pair's_order": {"agree": 2, "disagree": 0, "too_close_to_tell": 1}}, "r²SCAN against r²SCAN+rVV10": {"on_each_member's_sign": {"agree": 3, "disagree": 0}, "on_each_pair's_order": {"agree": 2, "disagree": 0, "too_close_to_tell": 1}, "mean_difference": 0.06, "mean_absolute_difference_as_percent_of_the_mean_size": 1.7, "mean_absolute_difference_in_changes_between_members_as_percent_of_their_mean_size": 18.2}, "PBEsol against r²SCAN+rVV10": {"on_each_member's_sign": {"agree": 3, "disagree": 0}, "on_each_pair's_order": {"agree": 2, "disagree": 0, "too_close_to_tell": 1}, "mean_difference": -0.43, "mean_absolute_difference_as_percent_of_the_mean_size": 12.3, "mean_absolute_difference_in_changes_between_members_as_percent_of_their_mean_size": 18.2}, "LDA against r²SCAN+rVV10": {"on_each_member's_sign": {"agree": 3, "disagree": 0}, "on_each_pair's_order": {"agree": 2, "disagree": 0, "too_close_to_tell": 1}, "mean_difference": -0.53, "mean_absolute_difference_as_percent_of_the_mean_size": 15.2, "mean_absolute_difference_in_changes_between_members_as_percent_of_their_mean_size": 27.3}, "HSE06 against r²SCAN+rVV10": {"on_each_member's_sign": {"agree": 3, "disagree": 0}, "on_each_pair's_order": {"agree": 2, "disagree": 0, "too_close_to_tell": 1}, "mean_difference": 1.08, "mean_absolute_difference_as_percent_of_the_mean_size": 30.8, "mean_absolute_difference_in_changes_between_members_as_percent_of_their_mean_size": 18.2}}}, {"quantity": "the barrier to uniform reversal by the tetragonal structure, in meV per formula unit", "methods_and_checks": ["DFT, from structures that the learned potential PET-MAD proposed. Each semilocal functional has its own relaxations, and any other method is a single point on those of r²SCAN+rVV10. A barrier is its top over the starting state, so it leaves out the larger climb from any lower structure on the way. Barriers have no measured values. The nearest checks against measurements follow, for r²SCAN+rVV10. The steepest slope of a uniform reversal's energy against its polarisation, on the route where it's least, against the coercive fields along c of (111) HfO2 films with Ce, Y or Zr: 7.7 times as large on 5 values (mark 50%). This missed our marks. Films switch by nuclei and moving walls."], "members": [{"member": "Hf0.5Zr0.5O2", "r²SCAN": 36.7, "PBEsol": 37.3, "LDA": 40.9, "HSE06": 33.4}, {"member": "HfO2", "note": "Its own record lists a doubt. In r²SCAN the band by the tetragonal structure settled on another way than in r²SCAN+rVV10, so its top (45.1 meV per formula unit) isn't counted as this route's barrier.", "r²SCAN+rVV10": 55.1, "PBEsol": 48.4, "LDA": 51.0, "HSE06": 44.3}, {"member": "ZrO2", "r²SCAN+rVV10": 32.4, "r²SCAN": 27.1, "PBEsol": 29.0, "LDA": 31.0, "HSE06": 24.8}]}, {"quantity": "the barrier to uniform reversal across the cation planes, in meV per formula unit", "methods_and_checks": ["DFT, from structures that the learned potential PET-MAD proposed. Each semilocal functional has its own relaxations, and any other method is a single point on those of r²SCAN+rVV10. A barrier is its top over the starting state, so it leaves out the larger climb from any lower structure on the way. Barriers have no measured values. The nearest checks against measurements follow, for r²SCAN+rVV10. The steepest slope of a uniform reversal's energy against its polarisation, on the route where it's least, against the coercive fields along c of (111) HfO2 films with Ce, Y or Zr: 7.7 times as large on 5 values (mark 50%). This missed our marks. Films switch by nuclei and moving walls."], "members": [{"member": "Hf0.5Zr0.5O2", "r²SCAN+rVV10": 88.6, "r²SCAN": 96.8, "PBEsol": 88.2, "LDA": 87.8, "HSE06": 108.5}, {"member": "HfO2", "r²SCAN+rVV10": 101.7, "r²SCAN": 110.2, "PBEsol": 100.9, "LDA": 99.3, "HSE06": 120.4}, {"member": "ZrO2", "r²SCAN+rVV10": 81.9, "r²SCAN": 90.4, "PBEsol": 83.0, "LDA": 81.5, "HSE06": 102.0}], "agreement": {"margin": 2.0, "all methods": {"on_each_member's_sign": {"agree": 3, "disagree": 0}, "on_each_pair's_order": {"agree": 3, "disagree": 0}}, "r²SCAN against r²SCAN+rVV10": {"on_each_member's_sign": {"agree": 3, "disagree": 0}, "on_each_pair's_order": {"agree": 3, "disagree": 0}, "mean_difference": 8.4, "mean_absolute_difference_as_percent_of_the_mean_size": 9.3, "mean_absolute_difference_in_changes_between_members_as_percent_of_their_mean_size": 1.5}, "PBEsol against r²SCAN+rVV10": {"on_each_member's_sign": {"agree": 3, "disagree": 0}, "on_each_pair's_order": {"agree": 3, "disagree": 0}, "mean_difference": -0.0333, "mean_absolute_difference_as_percent_of_the_mean_size": 0.8, "mean_absolute_difference_in_changes_between_members_as_percent_of_their_mean_size": 9.6}, "LDA against r²SCAN+rVV10": {"on_each_member's_sign": {"agree": 3, "disagree": 0}, "on_each_pair's_order": {"agree": 3, "disagree": 0}, "mean_difference": -1.2, "mean_absolute_difference_as_percent_of_the_mean_size": 1.3, "mean_absolute_difference_in_changes_between_members_as_percent_of_their_mean_size": 10.1}, "HSE06 against r²SCAN+rVV10": {"on_each_member's_sign": {"agree": 3, "disagree": 0}, "on_each_pair's_order": {"agree": 3, "disagree": 0}, "mean_difference": 19.6, "mean_absolute_difference_as_percent_of_the_mean_size": 21.6, "mean_absolute_difference_in_changes_between_members_as_percent_of_their_mean_size": 7.1}}}, {"quantity": "the barrier on the lowest free path found, in meV per formula unit", "methods_and_checks": ["DFT, from structures that the learned potential PET-MAD proposed. Each semilocal functional has its own relaxations, and any other method is a single point on those of r²SCAN+rVV10. A barrier is its top over the starting state, so it leaves out the larger climb from any lower structure on the way. On a free path the rows of atoms needn't reverse in step, so its barrier depends on the cell's size. The main method is r²SCAN+rVV10. The other methods have only the saddle that is highest in the main one. Barriers have no measured values. The nearest checks against measurements follow, for r²SCAN+rVV10. The steepest slope of a uniform reversal's energy against its polarisation, on the route where it's least, against the coercive fields along c of (111) HfO2 films with Ce, Y or Zr: 7.7 times as large on 5 values (mark 50%). This missed our marks. Films switch by nuclei and moving walls."], "members": [{"member": "Hf0.5Zr0.5O2", "note": "Its own record lists a doubt. In LDA no saddle was found near the free path's top, so it has no value there. On the free path HSE06 has only a point at the r²SCAN+rVV10 top, and is much lower there. Its own top may lie elsewhere on that path and be higher. The free path's top lies at 0.21 eV a cell in PET-MAD and 0.56 in r²SCAN+rVV10, where an atom has moved 0.32 Å from the path. So the search is a poor guide here, and it wasn't tested that this saddle still joins the two states.", "r²SCAN+rVV10": 17.4, "r²SCAN": 6.5, "PBEsol": 17.8, "HSE06": 3.5}, {"member": "HfO2", "note": "Its own record lists a doubt. In r²SCAN no saddle was found near the free path's top, so it has no value there. On the free path HSE06 has only a point at the r²SCAN+rVV10 top, and is much lower there. Its own top may lie elsewhere on that path and be higher.", "r²SCAN+rVV10": 24.5, "PBEsol": 20.9, "LDA": 24.0, "HSE06": 15.6}, {"member": "ZrO2", "note": "Its own record lists a doubt. In LDA no saddle was found near the free path's top, so it has no value there. The structure found as the free path's top lies no higher than an end of its path in HSE06 (-2.6 meV per formula unit), so it's no top there, and isn't given as a barrier.", "r²SCAN+rVV10": 8.2, "r²SCAN": 0.5, "PBEsol": 9.4}], "agreement": {"margin": 2.0, "all methods": {"on_each_member's_sign": {"agree": 2, "disagree": 0, "too_close_to_tell": 1}, "on_each_pair's_order": {"agree": 3, "disagree": 0}}, "PBEsol against r²SCAN+rVV10": {"on_each_member's_sign": {"agree": 3, "disagree": 0}, "on_each_pair's_order": {"agree": 3, "disagree": 0}, "mean_difference": -0.667, "mean_absolute_difference_as_percent_of_the_mean_size": 10.4, "mean_absolute_difference_in_changes_between_members_as_percent_of_their_mean_size": 29.4}, "r²SCAN against r²SCAN+rVV10": {"on_each_member's_sign": {"agree": 1, "disagree": 0, "too_close_to_tell": 1}, "on_each_pair's_order": {"agree": 1, "disagree": 0}, "mean_difference": -9.3, "mean_absolute_difference_as_percent_of_the_mean_size": 72.7, "mean_absolute_difference_in_changes_between_members_as_percent_of_their_mean_size": 34.8}, "HSE06 against r²SCAN+rVV10": {"on_each_member's_sign": {"agree": 2, "disagree": 0}, "on_each_pair's_order": {"agree": 1, "disagree": 0}, "mean_difference": -11.4, "mean_absolute_difference_as_percent_of_the_mean_size": 54.4, "mean_absolute_difference_in_changes_between_members_as_percent_of_their_mean_size": 70.4}}}, {"quantity": "the polarisation that reverses by the tetragonal structure, in μC/cm²", "methods_and_checks": ["DFT, from structures that the learned potential PET-MAD proposed. Each semilocal functional has its own relaxations, and any other method is a single point on those of r²SCAN+rVV10. The nearest checks against measurements follow, for r²SCAN+rVV10. The polarisation by the tetragonal route, against spontaneous ones inferred from Y-doped HfO2 films: 12% off on 3 values (mark 20%). This met our marks. That polarisation, against √3 times the remanent one of (111) HfO2 films with Ce, Y or Zr: 2.1 times as large on 5 values (mark 20%); the changes are 46% off; 2 of 2 go the right way. This missed our marks. A remanent value counts only the part of a film that is polar and switches."], "members": [{"member": "Hf0.5Zr0.5O2", "r²SCAN+rVV10": 53.2, "r²SCAN": 48.0, "PBEsol": 53.2, "LDA": 56.6}, {"member": "HfO2", "r²SCAN+rVV10": 53.5, "r²SCAN": 49.9, "PBEsol": 53.4, "LDA": 56.7}, {"member": "ZrO2", "r²SCAN+rVV10": 53.1, "r²SCAN": 48.2, "PBEsol": 53.4, "LDA": 56.6}], "agreement": {"margin": 0.3, "all methods": {"on_each_member's_sign": {"agree": 3, "disagree": 0}, "on_each_pair's_order": {"agree": 0, "disagree": 0, "too_close_to_tell": 3}}, "r²SCAN against r²SCAN+rVV10": {"on_each_member's_sign": {"agree": 3, "disagree": 0}, "on_each_pair's_order": {"agree": 1, "disagree": 0, "too_close_to_tell": 2}, "mean_difference": -4.57, "mean_absolute_difference_as_percent_of_the_mean_size": 8.6, "mean_absolute_difference_in_changes_between_members_as_percent_of_their_mean_size": null}, "PBEsol against r²SCAN+rVV10": {"on_each_member's_sign": {"agree": 3, "disagree": 0}, "on_each_pair's_order": {"agree": 0, "disagree": 0, "too_close_to_tell": 3}, "mean_difference": 0.0667, "mean_absolute_difference_as_percent_of_the_mean_size": 0.3, "mean_absolute_difference_in_changes_between_members_as_percent_of_their_mean_size": null}, "LDA against r²SCAN+rVV10": {"on_each_member's_sign": {"agree": 3, "disagree": 0}, "on_each_pair's_order": {"agree": 0, "disagree": 0, "too_close_to_tell": 3}, "mean_difference": 3.37, "mean_absolute_difference_as_percent_of_the_mean_size": 6.3, "mean_absolute_difference_in_changes_between_members_as_percent_of_their_mean_size": null}}}, {"quantity": "the polarisation that reverses across the cation planes, in μC/cm²", "methods_and_checks": ["DFT, from structures that the learned potential PET-MAD proposed. Each semilocal functional has its own relaxations, and any other method is a single point on those of r²SCAN+rVV10. The nearest checks against measurements follow, for r²SCAN+rVV10. The polarisation by the tetragonal route, against spontaneous ones inferred from Y-doped HfO2 films: 12% off on 3 values (mark 20%). This met our marks. That polarisation, against √3 times the remanent one of (111) HfO2 films with Ce, Y or Zr: 2.1 times as large on 5 values (mark 20%); the changes are 46% off; 2 of 2 go the right way. This missed our marks. A remanent value counts only the part of a film that is polar and switches."], "members": [{"member": "Hf0.5Zr0.5O2", "r²SCAN+rVV10": 63.7, "r²SCAN": 66.4, "PBEsol": 64.0, "LDA": 62.8}, {"member": "HfO2", "r²SCAN+rVV10": 64.6, "r²SCAN": 67.2, "PBEsol": 65.1, "LDA": 63.8}, {"member": "ZrO2", "r²SCAN+rVV10": 63.6, "r²SCAN": 66.5, "PBEsol": 64.1, "LDA": 62.7}], "agreement": {"margin": 0.3, "all methods": {"on_each_member's_sign": {"agree": 3, "disagree": 0}, "on_each_pair's_order": {"agree": 2, "disagree": 0, "too_close_to_tell": 1}}, "r²SCAN against r²SCAN+rVV10": {"on_each_member's_sign": {"agree": 3, "disagree": 0}, "on_each_pair's_order": {"agree": 2, "disagree": 0, "too_close_to_tell": 1}, "mean_difference": 2.73, "mean_absolute_difference_as_percent_of_the_mean_size": 4.3, "mean_absolute_difference_in_changes_between_members_as_percent_of_their_mean_size": 30.0}, "PBEsol against r²SCAN+rVV10": {"on_each_member's_sign": {"agree": 3, "disagree": 0}, "on_each_pair's_order": {"agree": 2, "disagree": 0, "too_close_to_tell": 1}, "mean_difference": 0.433, "mean_absolute_difference_as_percent_of_the_mean_size": 0.7, "mean_absolute_difference_in_changes_between_members_as_percent_of_their_mean_size": 20.0}, "LDA against r²SCAN+rVV10": {"on_each_member's_sign": {"agree": 3, "disagree": 0}, "on_each_pair's_order": {"agree": 2, "disagree": 0, "too_close_to_tell": 1}, "mean_difference": -0.867, "mean_absolute_difference_as_percent_of_the_mean_size": 1.4, "mean_absolute_difference_in_changes_between_members_as_percent_of_their_mean_size": 10.0}}}]}